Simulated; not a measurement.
{"material": "amorphous Al₀.₈Ge₀.₂O₁.₆ on 4H-SiC", "family": "amorphous insulators on GaN and silicon carbide", "design": {"channel": "4H-SiC", "host": "Al", "guest": "Ge", "share": 0.2, "nitrogen": 0}, "what": "one periodic stack of amorphous Al₀.₈Ge₀.₂O₁.₆ and 4H-SiC(0001), with two interfaces", "formula": "Al36C120Ge9H24O84Si120", "method": "Quenched from the melt with the learned potential PET-MAD, and partly relaxed in r²SCAN with the channel's inner planes held. The barriers use this stack's line-up, HSE06 edges for the channel, and dielectric-dependent PBE0 edges for the vibrating glass. The channel is two mirrored halves, whose backs are capped with hydrogen and face each other across a gap.", "check_against_measurements": {"summary": "Barriers for holes were compared with 18 photoemission values from three groups, mostly of simple oxides on GaN. A change of insulator within one group's values was 0.63 eV off, against 1.03 eV for predicting no change, but among the metal oxides alone it was hardly better than predicting no change. Barriers for electrons failed the same check (1.6 eV off, no better than no change), and oxynitrides, the interface's own dipole and the other properties are unchecked.", "properties": {"barrier for holes": {"bar": "missed, with an error in a change of 0.63 eV, where 0.5 was allowed and predicting no change gives 1.03", "least_change_taken_as_resolved": "0.65 eV"}}, "failed": {"barrier for electrons": "an error in a change of 1.63 eV, against a bar of 0.50 and 1.60 for predicting no change"}}, "known_limit": "Against 12 measured cases on GaN and SiC, ten of this method's conduction edges were within about 0.8 eV, as often high as low. MgO's was about 3 eV too low, and that of an oxide of Al and Ti 1.5 eV too high. So a change in the barrier for electrons between insulators was no better than predicting none.", "caveats": ["By our own rule, a cell is partly crystallised if its cations' strongest Bragg peak is over half a perfect crystal's. Glassy ones have 0.15 to 0.4 of it, and some lie between.", "The hybrid's gaps of these glasses can miss those of real films by about 2 eV either way. Silica's is 9.9 eV against a measured 8.9 (Afanas'ev and Stesmans, 2000), and MgO's barriers on GaN are 2.3 eV for holes and 0.1 for electrons, against a measured 1.2 and 2.8 (Supardan and colleagues, 2019)."], "against_photoemission": "This very pair wasn't compared. In the check's Al₂O₃ on 4H-SiC, the insulator's conduction edge over the channel's valence edge is 0.82 eV below one group's measured value, and the barrier for holes is 0.71 eV above one group's measured value. This design may miss by another amount.", "quench_ps": 14.1, "partly_crystallised": false, "strongest_bragg_peak_of_the_cations": 0.314, "barriers_ev": {"electrons": -0.086, "holes": 3.745}, "r2scan_gap_at_one_k_point_ev": 1.606, "largest_force_left_ev_angstrom": 0.058, "structure_from_learned_potential": {"lattice_angstrom": [[9.228, 5.328, 0.0], [-9.228, 5.328, 0.0], [0.0, 0.0, 44.769]], "sites_fractional": [["Si", 0.9965, 0.5047, 0.6124], ["Si", 0.1662, 0.8323, 0.6123], ["Si", 0.0026, 0.0063, 0.6132], ["Si", 0.1633, 0.333, 0.6109], ["Si", 0.3309, 0.6653, 0.6102], ["Si", 0.3309, 0.1645, 0.6123], ["Si", 0.4985, 0.5023, 0.6129], ["Si", 0.6625, 0.8349, 0.6116], ["Si", 0.498, 0.9991, 0.6099], ["Si", 0.6705, 0.3381, 0.6136], ["Si", 0.8282, 0.6714, 0.6124], ["Si", 0.828, 0.1663, 0.6124], ["C", 0.1652, 0.6669, 0.5977], ["C", 0.3307, 0.9985, 0.5973], ["C", 0.1672, 0.1689, 0.5974], ["C", 0.3322, 0.4998, 0.5977], ["C", 0.4976, 0.8327, 0.5971], ["C", 0.4998, 0.335, 0.5998], ["C", 0.6625, 0.6684, 0.598], ["C", 0.8316, 0.9999, 0.5986], ["C", 0.6633, 0.168, 0.5979], ["C", 0.8322, 0.5055, 0.598], ["C", 0.9999, 0.8356, 0.5995], ["C", 0.9961, 0.3353, 0.5986], ["Si", 0.1661, 0.6667, 0.5557], ["Si", 0.3326, 0.9997, 0.5556], ["Si", 0.1668, 0.1668, 0.5558], ["Si", 0.3334, 0.4997, 0.5557], ["Si", 0.4998, 0.8332, 0.5553], ["Si", 0.5001, 0.3337, 0.5568], ["Si", 0.6659, 0.6667, 0.5559], ["Si", 0.8332, 0.9999, 0.5563], ["Si", 0.6661, 0.1674, 0.556], ["Si", 0.833, 0.501, 0.5561], ["Si", 0.0001, 0.8337, 0.5566], ["Si", 0.9989, 0.3336, 0.5562], ["C", 0.1667, 0.5, 0.5419], ["C", 0.3333, 0.8333, 0.5419], ["C", 0.1667, 1.0, 0.5419], ["C", 0.3333, 0.3333, 0.5419], ["C", 0.5, 0.6667, 0.5419], ["C", 0.5, 0.1667, 0.5419], ["C", 0.6667, 0.5, 0.5419], ["C", 0.8333, 0.8333, 0.5419], ["C", 0.6667, 1.0, 0.5419], ["C", 0.8333, 0.3333, 0.5419], ["C", 0.0, 0.6667, 0.5419], ["C", 0.0, 0.1667, 0.5419], ["Si", 0.1667, 0.5, 0.4996], ["Si", 0.3333, 0.8333, 0.4996], ["Si", 0.1667, 1.0, 0.4996], ["Si", 0.3333, 0.3333, 0.4996], ["Si", 0.5, 0.6667, 0.4996], ["Si", 0.5, 0.1667, 0.4996], ["Si", 0.6667, 0.5, 0.4996], ["Si", 0.8333, 0.8333, 0.4996], ["Si", 0.6667, 1.0, 0.4996], ["Si", 0.8333, 0.3333, 0.4996], ["Si", 0.0, 0.6667, 0.4996], ["Si", 0.0, 0.1667, 0.4996], ["C", 0.1667, 0.6667, 0.4856], ["C", 0.3333, 0.0, 0.4856], ["C", 0.1667, 0.1667, 0.4856], ["C", 0.3333, 0.5, 0.4856], ["C", 0.5, 0.8333, 0.4856], ["C", 0.5, 0.3333, 0.4856], ["C", 0.6667, 0.6667, 0.4856], ["C", 0.8333, 0.0, 0.4856], ["C", 0.6667, 0.1667, 0.4856], ["C", 0.8333, 0.5, 0.4856], ["C", 0.0, 0.8333, 0.4856], ["C", 0.0, 0.3333, 0.4856], ["Si", 0.1667, 0.6667, 0.4434], ["Si", 0.3333, 0.0, 0.4434], ["Si", 0.1667, 0.1667, 0.4434], ["Si", 0.3333, 0.5, 0.4434], ["Si", 0.5, 0.8333, 0.4434], ["Si", 0.5, 0.3333, 0.4434], ["Si", 0.6667, 0.6667, 0.4434], ["Si", 0.8333, 0.0, 0.4434], ["Si", 0.6667, 0.1667, 0.4434], ["Si", 0.8333, 0.5, 0.4434], ["Si", 0.0, 0.8333, 0.4434], ["Si", 0.0, 0.3333, 0.4434], ["C", 1.0, 0.5, 0.4295], ["C", 0.1667, 0.8333, 0.4295], ["C", 0.0, 0.0, 0.4295], ["C", 0.1667, 0.3333, 0.4295], ["C", 0.3333, 0.6667, 0.4295], ["C", 0.3333, 0.1667, 0.4295], ["C", 0.5, 0.5, 0.4295], ["C", 0.6667, 0.8333, 0.4295], ["C", 0.5, 1.0, 0.4295], ["C", 0.6667, 0.3333, 0.4295], ["C", 0.8333, 0.6667, 0.4295], ["C", 0.8333, 0.1667, 0.4295], ["Si", 1.0, 0.5, 0.3872], ["Si", 0.1667, 0.8333, 0.3872], ["Si", 0.0, 0.0, 0.3872], ["Si", 0.1667, 0.3333, 0.3872], ["Si", 0.3333, 0.6667, 0.3872], ["Si", 0.3333, 0.1667, 0.3872], ["Si", 0.5, 0.5, 0.3872], ["Si", 0.6667, 0.8333, 0.3872], ["Si", 0.5, 1.0, 0.3872], ["Si", 0.6667, 0.3333, 0.3872], ["Si", 0.8333, 0.6667, 0.3872], ["Si", 0.8333, 0.1667, 0.3872], ["C", 0.1667, 0.6667, 0.3731], ["C", 0.3333, 0.0, 0.3731], ["C", 0.1667, 0.1667, 0.3731], ["C", 0.3333, 0.5, 0.3731], ["C", 0.5, 0.8333, 0.3731], ["C", 0.5, 0.3333, 0.3731], ["C", 0.6667, 0.6667, 0.3731], ["C", 0.8333, 0.0, 0.3731], ["C", 0.6667, 0.1667, 0.3731], ["C", 0.8333, 0.5, 0.3731], ["C", 0.0, 0.8333, 0.3731], ["C", 0.0, 0.3333, 0.3731], ["H", 0.1667, 0.6667, 0.3492], ["H", 0.3333, 0.0, 0.3492], ["H", 0.1667, 0.1667, 0.3492], ["H", 0.3333, 0.5, 0.3492], ["H", 0.5, 0.8333, 0.3492], ["H", 0.5, 0.3333, 0.3492], ["H", 0.6667, 0.6667, 0.3492], ["H", 0.8333, 0.0, 0.3492], ["H", 0.6667, 0.1667, 0.3492], ["H", 0.8333, 0.5, 0.3492], ["H", 0.0, 0.8333, 0.3492], ["H", 0.0, 0.3333, 0.3492], ["Si", 0.0006, 0.5018, 0.9998], ["Si", 0.1633, 0.8334, 0.0023], ["Si", 0.999, 0.0041, 0.9985], ["Si", 0.1714, 0.3311, 0.9965], ["Si", 0.3339, 0.6694, 0.9987], ["Si", 0.3309, 0.1652, 0.0019], ["Si", 0.5014, 0.5038, 0.9994], ["Si", 0.669, 0.8391, 0.9979], ["Si", 0.4948, 0.0008, 0.0001], ["Si", 0.6639, 0.3339, 0.9991], ["Si", 0.8315, 0.6684, 0.9992], ["Si", 0.832, 0.168, 0.9989], ["C", 0.1664, 0.6672, 0.0143], ["C", 0.3315, 0.0003, 0.0157], ["C", 0.1655, 0.1662, 0.014], ["C", 0.3327, 0.5009, 0.0127], ["C", 0.501, 0.8364, 0.013], ["C", 0.4994, 0.3342, 0.0138], ["C", 0.6666, 0.6709, 0.0134], ["C", 0.8337, 0.0035, 0.0136], ["C", 0.6651, 0.1684, 0.0131], ["C", 0.8308, 0.4997, 0.0133], ["C", 0.9965, 0.8355, 0.0138], ["C", 0.0023, 0.3334, 0.0121], ["Si", 0.1668, 0.6663, 0.0562], ["Si", 0.3332, 1.0, 0.057], ["Si", 0.1659, 0.1666, 0.056], ["Si", 0.3328, 0.4999, 0.0553], ["Si", 0.5004, 0.8337, 0.0555], ["Si", 0.5003, 0.3337, 0.0561], ["Si", 0.6666, 0.6679, 0.0556], ["Si", 0.8335, 0.0006, 0.0557], ["Si", 0.6666, 0.1671, 0.0558], ["Si", 0.8325, 0.4997, 0.0558], ["Si", 0.9988, 0.8339, 0.056], ["Si", 0.001, 0.333, 0.0551], ["C", 0.1667, 0.5, 0.0702], ["C", 0.3333, 0.8333, 0.0702], ["C", 0.1667, 1.0, 0.0702], ["C", 0.3333, 0.3333, 0.0702], ["C", 0.5, 0.6667, 0.0702], ["C", 0.5, 0.1667, 0.0702], ["C", 0.6667, 0.5, 0.0702], ["C", 0.8333, 0.8333, 0.0702], ["C", 0.6667, 1.0, 0.0702], ["C", 0.8333, 0.3333, 0.0702], ["C", 0.0, 0.6667, 0.0702], ["C", 0.0, 0.1667, 0.0702], ["Si", 0.1667, 0.5, 0.1125], ["Si", 0.3333, 0.8333, 0.1125], ["Si", 0.1667, 1.0, 0.1125], ["Si", 0.3333, 0.3333, 0.1125], ["Si", 0.5, 0.6667, 0.1125], ["Si", 0.5, 0.1667, 0.1125], ["Si", 0.6667, 0.5, 0.1125], ["Si", 0.8333, 0.8333, 0.1125], ["Si", 0.6667, 1.0, 0.1125], ["Si", 0.8333, 0.3333, 0.1125], ["Si", 0.0, 0.6667, 0.1125], ["Si", 0.0, 0.1667, 0.1125], ["C", 0.1667, 0.6667, 0.1266], ["C", 0.3333, 0.0, 0.1266], ["C", 0.1667, 0.1667, 0.1266], ["C", 0.3333, 0.5, 0.1266], ["C", 0.5, 0.8333, 0.1266], ["C", 0.5, 0.3333, 0.1266], ["C", 0.6667, 0.6667, 0.1266], ["C", 0.8333, 0.0, 0.1266], ["C", 0.6667, 0.1667, 0.1266], ["C", 0.8333, 0.5, 0.1266], ["C", 0.0, 0.8333, 0.1266], ["C", 0.0, 0.3333, 0.1266], ["Si", 0.1667, 0.6667, 0.1687], ["Si", 0.3333, 0.0, 0.1687], ["Si", 0.1667, 0.1667, 0.1687], ["Si", 0.3333, 0.5, 0.1687], ["Si", 0.5, 0.8333, 0.1687], ["Si", 0.5, 0.3333, 0.1687], ["Si", 0.6667, 0.6667, 0.1687], ["Si", 0.8333, 0.0, 0.1687], ["Si", 0.6667, 0.1667, 0.1687], ["Si", 0.8333, 0.5, 0.1687], ["Si", 0.0, 0.8333, 0.1687], ["Si", 0.0, 0.3333, 0.1687], ["C", 1.0, 0.5, 0.1827], ["C", 0.1667, 0.8333, 0.1827], ["C", 0.0, 0.0, 0.1827], ["C", 0.1667, 0.3333, 0.1827], ["C", 0.3333, 0.6667, 0.1827], ["C", 0.3333, 0.1667, 0.1827], ["C", 0.5, 0.5, 0.1827], ["C", 0.6667, 0.8333, 0.1827], ["C", 0.5, 1.0, 0.1827], ["C", 0.6667, 0.3333, 0.1827], ["C", 0.8333, 0.6667, 0.1827], ["C", 0.8333, 0.1667, 0.1827], ["Si", 1.0, 0.5, 0.225], ["Si", 0.1667, 0.8333, 0.225], ["Si", 0.0, 0.0, 0.225], ["Si", 0.1667, 0.3333, 0.225], ["Si", 0.3333, 0.6667, 0.225], ["Si", 0.3333, 0.1667, 0.225], ["Si", 0.5, 0.5, 0.225], ["Si", 0.6667, 0.8333, 0.225], ["Si", 0.5, 1.0, 0.225], ["Si", 0.6667, 0.3333, 0.225], ["Si", 0.8333, 0.6667, 0.225], ["Si", 0.8333, 0.1667, 0.225], ["C", 0.1667, 0.6667, 0.2391], ["C", 0.3333, 0.0, 0.2391], ["C", 0.1667, 0.1667, 0.2391], ["C", 0.3333, 0.5, 0.2391], ["C", 0.5, 0.8333, 0.2391], ["C", 0.5, 0.3333, 0.2391], ["C", 0.6667, 0.6667, 0.2391], ["C", 0.8333, 0.0, 0.2391], ["C", 0.6667, 0.1667, 0.2391], ["C", 0.8333, 0.5, 0.2391], ["C", 0.0, 0.8333, 0.2391], ["C", 0.0, 0.3333, 0.2391], ["H", 0.1667, 0.6667, 0.263], ["H", 0.3333, 0.0, 0.263], ["H", 0.1667, 0.1667, 0.263], ["H", 0.3333, 0.5, 0.263], ["H", 0.5, 0.8333, 0.263], ["H", 0.5, 0.3333, 0.263], ["H", 0.6667, 0.6667, 0.263], ["H", 0.8333, 0.0, 0.263], ["H", 0.6667, 0.1667, 0.263], ["H", 0.8333, 0.5, 0.263], ["H", 0.0, 0.8333, 0.263], ["H", 0.0, 0.3333, 0.263], ["O", 0.9348, 0.0526, 0.8531], ["O", 0.3015, 0.2146, 0.7452], ["Al", 0.8284, 0.4724, 0.6761], ["O", 0.0029, 0.6932, 0.9121], ["Al", 0.8442, 0.6928, 0.9257], ["Al", 0.8353, 0.863, 0.871], ["O", 0.9915, 0.8423, 0.8645], ["O", 0.4216, 0.0349, 0.7557], ["O", 0.7349, 0.7904, 0.7069], ["O", 0.6987, 0.355, 0.6489], ["Al", 0.6643, 0.493, 0.8725], ["Al", 0.3672, 0.9819, 0.7923], ["O", 0.4422, 0.495, 0.7428], ["Al", 0.3406, 0.7165, 0.9261], ["Ge", 0.7962, 0.7352, 0.783], ["O", 0.8533, 0.0917, 0.907], ["Al", 0.8637, 0.539, 0.8199], ["Ge", 0.5288, 0.6994, 0.8678], ["O", 0.7406, 0.5688, 0.8002], ["Al", 0.731, 0.2311, 0.9381], ["Ge", 0.7875, 0.3633, 0.7635], ["Ge", 0.5051, 0.8334, 0.6727], ["Al", 0.1553, 0.8627, 0.8959], ["O", 0.0223, 0.3508, 0.8682], ["O", 0.5137, 0.4995, 0.9637], ["Ge", 0.1126, 0.8589, 0.8351], ["O", 0.2432, 0.4868, 0.8011], ["O", 0.8123, 0.6839, 0.6488], ["O", 0.6157, 0.0001, 0.6969], ["Al", 0.3385, 0.3228, 0.8798], ["Al", 0.1625, 0.6655, 0.6735], ["O", 0.9957, 0.0188, 0.9615], ["O", 0.7099, 0.0223, 0.8041], ["Ge", 0.3113, 0.9806, 0.946], ["O", 0.4818, 0.6574, 0.6934], ["O", 0.1658, 0.8427, 0.9661], ["O", 0.3278, 0.6596, 0.6478], ["Al", 0.2212, 0.3168, 0.8107], ["O", 0.2072, 0.0239, 0.9187], ["O", 0.0314, 0.6956, 0.8146], ["O", 0.39, 0.3225, 0.7975], ["Al", 0.6836, 0.04, 0.8871], ["O", 0.897, 0.0141, 0.7532], ["Al", 0.4744, 0.3611, 0.762], ["O", 0.8305, 0.6656, 0.9632], ["O", 0.1662, 0.8536, 0.7414], ["O", 0.1636, 0.239, 0.8998], ["O", 0.9556, 0.5133, 0.75], ["O", 0.8133, 0.4769, 0.8573], ["O", 0.9314, 0.1146, 0.6962], ["O", 0.2458, 0.235, 0.8437], ["O", 0.474, 0.7388, 0.9012], ["O", 0.8067, 0.2168, 0.7545], ["O", 0.0209, 0.0289, 0.6485], ["Al", 0.9579, 0.1936, 0.7604], ["Al", 0.1042, 0.1643, 0.6762], ["Al", 0.3984, 0.2181, 0.8285], ["O", 0.4806, 0.9756, 0.647], ["Ge", 0.2459, 0.0355, 0.7297], ["O", 0.3027, 0.8561, 0.9172], ["Al", 0.4588, 0.951, 0.7241], ["O", 0.8048, 0.3551, 0.8043], ["Al", 0.5686, 0.8531, 0.7854], ["O", 0.6781, 0.6632, 0.8637], ["O", 0.4949, 0.5201, 0.6503], ["O", 0.8797, 0.8712, 0.8095], ["O", 0.3595, 0.4998, 0.8705], ["O", 0.8575, 0.3379, 0.6973], ["Al", 0.8915, 0.0379, 0.8148], ["O", 0.0973, 0.3437, 0.7401], ["O", 0.1868, 0.3115, 0.9609], ["Al", 0.2272, 0.2027, 0.936], ["O", 0.3793, 0.0587, 0.7028], ["O", 0.8793, 0.7433, 0.7493], ["O", 0.738, 0.1798, 0.857], ["O", 0.8154, 0.1617, 0.9619], ["Al", 0.3104, 0.4891, 0.6718], ["O", 0.6541, 0.3258, 0.96], ["Al", 0.5588, 0.7001, 0.7326], ["O", 0.6373, 0.738, 0.7718], ["Al", 0.9052, 0.9563, 0.7177], ["O", 0.3244, 0.1368, 0.6481], ["O", 0.4077, 0.3146, 0.9162], ["O", 0.504, 0.3401, 0.8592], ["Ge", 0.6705, 0.6438, 0.6766], ["O", 0.2491, 0.9014, 0.8611], ["O", 0.2632, 0.3231, 0.6931], ["Al", 0.0144, 0.5435, 0.9273], ["O", 0.8403, 0.8454, 0.9116], ["O", 0.6756, 0.8926, 0.8668], ["O", 0.6874, 0.8588, 0.9617], ["O", 0.8617, 0.3789, 0.9132], ["O", 0.1794, 0.5227, 0.6931], ["O", 0.6404, 0.8264, 0.649], ["Al", 0.8546, 0.3497, 0.8746], ["O", 0.1755, 0.5644, 0.9114], ["Al", 0.2649, 0.3541, 0.7306], ["Al", 0.0008, 0.6947, 0.7356], ["O", 0.2103, 0.6327, 0.8499], ["O", 0.813, 0.1597, 0.6476], ["O", 0.0973, 0.0217, 0.7067], ["O", 0.6151, 0.116, 0.9109], ["Ge", 0.312, 0.652, 0.8191], ["O", 0.0335, 0.2006, 0.7977], ["O", 0.1708, 0.3375, 0.6473], ["O", 0.5047, 0.1332, 0.8149], ["O", 0.3262, 0.1519, 0.9646], ["Al", 0.8385, 0.9755, 0.9398], ["O", 0.3461, 0.8169, 0.6925], ["O", 0.7089, 0.5231, 0.695], ["O", 0.2254, 0.0003, 0.8084], ["O", 0.383, 0.8216, 0.7976], ["O", 0.6932, 0.5223, 0.9114], ["O", 0.631, 0.3591, 0.7538], ["Al", 0.5617, 0.4098, 0.9389], ["O", 0.9977, 0.5047, 0.964], ["O", 0.3394, 0.6787, 0.9629], ["O", 0.011, 0.6263, 0.6996], ["O", 0.4959, 0.7124, 0.828], ["O", 0.4763, 0.0097, 0.9636], ["O", 0.0005, 0.5335, 0.6488], ["Al", 0.1958, 0.5069, 0.8765], ["Al", 0.0261, 0.445, 0.7174], ["Al", 0.7942, 0.1529, 0.6856], ["O", 0.1864, 0.8294, 0.6498], ["Al", 0.0019, 0.1813, 0.8819], ["O", 0.5102, 0.8351, 0.7456], ["Al", 0.3381, 0.996, 0.6657], ["Al", 0.6852, 0.169, 0.8195]]}, "structure_after_r2scan": {"lattice_angstrom": [[9.228, 5.328, 0.0], [-9.228, 5.328, 0.0], [0.0, 0.0, 44.769]], "sites_fractional": [["Si", 0.997, 0.5034, 0.6129], ["Si", 0.1667, 0.8304, 0.6129], ["Si", 0.0029, 0.0044, 0.613], ["Si", 0.1648, 0.3316, 0.611], ["Si", 0.3322, 0.6641, 0.6104], ["Si", 0.3311, 0.1645, 0.6122], ["Si", 0.4991, 0.4999, 0.6124], ["Si", 0.6638, 0.834, 0.6114], ["Si", 0.4991, 0.9987, 0.61], ["Si", 0.6711, 0.3357, 0.6135], ["Si", 0.828, 0.6705, 0.6126], ["Si", 0.8293, 0.1646, 0.6125], ["C", 0.166, 0.6656, 0.5983], ["C", 0.3313, 0.9978, 0.5979], ["C", 0.1676, 0.1677, 0.5973], ["C", 0.3326, 0.4988, 0.5977], ["C", 0.4981, 0.8322, 0.5973], ["C", 0.5005, 0.333, 0.5997], ["C", 0.6629, 0.6673, 0.5979], ["C", 0.8326, 0.9989, 0.5986], ["C", 0.6645, 0.1665, 0.598], ["C", 0.8328, 0.5045, 0.5984], ["C", 0.0006, 0.8339, 0.5999], ["C", 0.9973, 0.3345, 0.5992], ["Si", 0.1661, 0.6664, 0.5558], ["Si", 0.3326, 0.9995, 0.5557], ["Si", 0.1669, 0.1667, 0.5557], ["Si", 0.3334, 0.4995, 0.5556], ["Si", 0.4999, 0.8331, 0.5553], ["Si", 0.5002, 0.3332, 0.5566], ["Si", 0.666, 0.6666, 0.5558], ["Si", 0.8333, 0.9996, 0.5562], ["Si", 0.6662, 0.1669, 0.5559], ["Si", 0.8332, 0.5009, 0.5563], ["Si", 0.0003, 0.8333, 0.5566], ["Si", 0.9991, 0.3335, 0.5564], ["C", 0.1667, 0.5, 0.5419], ["C", 0.3333, 0.8333, 0.5419], ["C", 0.1667, 1.0, 0.5419], ["C", 0.3333, 0.3333, 0.5419], ["C", 0.5, 0.6667, 0.5419], ["C", 0.5, 0.1667, 0.5419], ["C", 0.6667, 0.5, 0.5419], ["C", 0.8333, 0.8333, 0.5419], ["C", 0.6667, 1.0, 0.5419], ["C", 0.8333, 0.3333, 0.5419], ["C", 0.0, 0.6667, 0.5419], ["C", 0.0, 0.1667, 0.5419], ["Si", 0.1667, 0.5, 0.4996], ["Si", 0.3333, 0.8333, 0.4996], ["Si", 0.1667, 1.0, 0.4996], ["Si", 0.3333, 0.3333, 0.4996], ["Si", 0.5, 0.6667, 0.4996], ["Si", 0.5, 0.1667, 0.4996], ["Si", 0.6667, 0.5, 0.4996], ["Si", 0.8333, 0.8333, 0.4996], ["Si", 0.6667, 1.0, 0.4996], ["Si", 0.8333, 0.3333, 0.4996], ["Si", 0.0, 0.6667, 0.4996], ["Si", 0.0, 0.1667, 0.4996], ["C", 0.1667, 0.6667, 0.4856], ["C", 0.3333, 0.0, 0.4856], ["C", 0.1667, 0.1667, 0.4856], ["C", 0.3333, 0.5, 0.4856], ["C", 0.5, 0.8333, 0.4856], ["C", 0.5, 0.3333, 0.4856], ["C", 0.6667, 0.6667, 0.4856], ["C", 0.8333, 0.0, 0.4856], ["C", 0.6667, 0.1667, 0.4856], ["C", 0.8333, 0.5, 0.4856], ["C", 0.0, 0.8333, 0.4856], ["C", 0.0, 0.3333, 0.4856], ["Si", 0.1667, 0.6667, 0.4434], ["Si", 0.3333, 0.0, 0.4434], ["Si", 0.1667, 0.1667, 0.4434], ["Si", 0.3333, 0.5, 0.4434], ["Si", 0.5, 0.8333, 0.4434], ["Si", 0.5, 0.3333, 0.4434], ["Si", 0.6667, 0.6667, 0.4434], ["Si", 0.8333, 0.0, 0.4434], ["Si", 0.6667, 0.1667, 0.4434], ["Si", 0.8333, 0.5, 0.4434], ["Si", 0.0, 0.8333, 0.4434], ["Si", 0.0, 0.3333, 0.4434], ["C", 1.0, 0.5, 0.4295], ["C", 0.1667, 0.8333, 0.4295], ["C", 0.0, 0.0, 0.4295], ["C", 0.1667, 0.3333, 0.4295], ["C", 0.3333, 0.6667, 0.4295], ["C", 0.3333, 0.1667, 0.4295], ["C", 0.5, 0.5, 0.4295], ["C", 0.6667, 0.8333, 0.4295], ["C", 0.5, 1.0, 0.4295], ["C", 0.6667, 0.3333, 0.4295], ["C", 0.8333, 0.6667, 0.4295], ["C", 0.8333, 0.1667, 0.4295], ["Si", 1.0, 0.5, 0.3872], ["Si", 0.1667, 0.8333, 0.3872], ["Si", 0.0, 0.0, 0.3872], ["Si", 0.1667, 0.3333, 0.3872], ["Si", 0.3333, 0.6667, 0.3872], ["Si", 0.3333, 0.1667, 0.3872], ["Si", 0.5, 0.5, 0.3872], ["Si", 0.6667, 0.8333, 0.3872], ["Si", 0.5, 1.0, 0.3872], ["Si", 0.6667, 0.3333, 0.3872], ["Si", 0.8333, 0.6667, 0.3872], ["Si", 0.8333, 0.1667, 0.3872], ["C", 0.1667, 0.6667, 0.3731], ["C", 0.3333, 0.0, 0.3731], ["C", 0.1667, 0.1667, 0.3731], ["C", 0.3333, 0.5, 0.3731], ["C", 0.5, 0.8333, 0.3731], ["C", 0.5, 0.3333, 0.3731], ["C", 0.6667, 0.6667, 0.3731], ["C", 0.8333, 0.0, 0.3731], ["C", 0.6667, 0.1667, 0.3731], ["C", 0.8333, 0.5, 0.3731], ["C", 0.0, 0.8333, 0.3731], ["C", 0.0, 0.3333, 0.3731], ["H", 0.1667, 0.6667, 0.3492], ["H", 0.3333, 0.0, 0.3492], ["H", 0.1667, 0.1667, 0.3492], ["H", 0.3333, 0.5, 0.3492], ["H", 0.5, 0.8333, 0.3492], ["H", 0.5, 0.3333, 0.3492], ["H", 0.6667, 0.6667, 0.3492], ["H", 0.8333, 0.0, 0.3492], ["H", 0.6667, 0.1667, 0.3492], ["H", 0.8333, 0.5, 0.3492], ["H", 0.0, 0.8333, 0.3492], ["H", 0.0, 0.3333, 0.3492], ["Si", 0.0023, 0.5003, 0.0003], ["Si", 0.1648, 0.8315, 0.0026], ["Si", 0.0011, 0.0024, 0.9992], ["Si", 0.1729, 0.3295, 0.997], ["Si", 0.3351, 0.6672, 0.9993], ["Si", 0.3319, 0.1628, 0.0024], ["Si", 0.503, 0.502, 0.9998], ["Si", 0.6708, 0.8371, 0.9982], ["Si", 0.4967, 0.9994, 0.0007], ["Si", 0.6655, 0.3318, 0.0], ["Si", 0.8334, 0.6669, 1.0], ["Si", 0.8333, 0.1667, 0.9995], ["C", 0.1678, 0.6657, 0.0146], ["C", 0.3328, 0.9985, 0.0159], ["C", 0.167, 0.1649, 0.0143], ["C", 0.3343, 0.4994, 0.0128], ["C", 0.5024, 0.8347, 0.013], ["C", 0.5003, 0.3323, 0.0139], ["C", 0.6679, 0.6692, 0.0136], ["C", 0.8351, 0.0021, 0.0137], ["C", 0.6662, 0.1666, 0.0136], ["C", 0.8324, 0.4983, 0.0135], ["C", 0.9983, 0.834, 0.0141], ["C", 0.0038, 0.3322, 0.0123], ["Si", 0.167, 0.6661, 0.0563], ["Si", 0.3333, 0.9996, 0.0571], ["Si", 0.1661, 0.1663, 0.0562], ["Si", 0.333, 0.4996, 0.0554], ["Si", 0.5007, 0.8334, 0.0556], ["Si", 0.5003, 0.3333, 0.0562], ["Si", 0.6668, 0.6677, 0.0558], ["Si", 0.8337, 0.0003, 0.0558], ["Si", 0.6666, 0.1667, 0.0561], ["Si", 0.8327, 0.4994, 0.056], ["Si", 0.9991, 0.8337, 0.0562], ["Si", 0.0014, 0.3328, 0.0553], ["C", 0.1667, 0.5, 0.0702], ["C", 0.3333, 0.8333, 0.0702], ["C", 0.1667, 1.0, 0.0702], ["C", 0.3333, 0.3333, 0.0702], ["C", 0.5, 0.6667, 0.0702], ["C", 0.5, 0.1667, 0.0702], ["C", 0.6667, 0.5, 0.0702], ["C", 0.8333, 0.8333, 0.0702], ["C", 0.6667, 1.0, 0.0702], ["C", 0.8333, 0.3333, 0.0702], ["C", 0.0, 0.6667, 0.0702], ["C", 0.0, 0.1667, 0.0702], ["Si", 0.1667, 0.5, 0.1125], ["Si", 0.3333, 0.8333, 0.1125], ["Si", 0.1667, 1.0, 0.1125], ["Si", 0.3333, 0.3333, 0.1125], ["Si", 0.5, 0.6667, 0.1125], ["Si", 0.5, 0.1667, 0.1125], ["Si", 0.6667, 0.5, 0.1125], ["Si", 0.8333, 0.8333, 0.1125], ["Si", 0.6667, 1.0, 0.1125], ["Si", 0.8333, 0.3333, 0.1125], ["Si", 0.0, 0.6667, 0.1125], ["Si", 0.0, 0.1667, 0.1125], ["C", 0.1667, 0.6667, 0.1266], ["C", 0.3333, 0.0, 0.1266], ["C", 0.1667, 0.1667, 0.1266], ["C", 0.3333, 0.5, 0.1266], ["C", 0.5, 0.8333, 0.1266], ["C", 0.5, 0.3333, 0.1266], ["C", 0.6667, 0.6667, 0.1266], ["C", 0.8333, 0.0, 0.1266], ["C", 0.6667, 0.1667, 0.1266], ["C", 0.8333, 0.5, 0.1266], ["C", 0.0, 0.8333, 0.1266], ["C", 0.0, 0.3333, 0.1266], ["Si", 0.1667, 0.6667, 0.1687], ["Si", 0.3333, 0.0, 0.1687], ["Si", 0.1667, 0.1667, 0.1687], ["Si", 0.3333, 0.5, 0.1687], ["Si", 0.5, 0.8333, 0.1687], ["Si", 0.5, 0.3333, 0.1687], ["Si", 0.6667, 0.6667, 0.1687], ["Si", 0.8333, 0.0, 0.1687], ["Si", 0.6667, 0.1667, 0.1687], ["Si", 0.8333, 0.5, 0.1687], ["Si", 0.0, 0.8333, 0.1687], ["Si", 0.0, 0.3333, 0.1687], ["C", 1.0, 0.5, 0.1827], ["C", 0.1667, 0.8333, 0.1827], ["C", 0.0, 0.0, 0.1827], ["C", 0.1667, 0.3333, 0.1827], ["C", 0.3333, 0.6667, 0.1827], ["C", 0.3333, 0.1667, 0.1827], ["C", 0.5, 0.5, 0.1827], ["C", 0.6667, 0.8333, 0.1827], ["C", 0.5, 1.0, 0.1827], ["C", 0.6667, 0.3333, 0.1827], ["C", 0.8333, 0.6667, 0.1827], ["C", 0.8333, 0.1667, 0.1827], ["Si", 1.0, 0.5, 0.225], ["Si", 0.1667, 0.8333, 0.225], ["Si", 0.0, 0.0, 0.225], ["Si", 0.1667, 0.3333, 0.225], ["Si", 0.3333, 0.6667, 0.225], ["Si", 0.3333, 0.1667, 0.225], ["Si", 0.5, 0.5, 0.225], ["Si", 0.6667, 0.8333, 0.225], ["Si", 0.5, 1.0, 0.225], ["Si", 0.6667, 0.3333, 0.225], ["Si", 0.8333, 0.6667, 0.225], ["Si", 0.8333, 0.1667, 0.225], ["C", 0.1667, 0.6667, 0.2391], ["C", 0.3333, 0.0, 0.2391], ["C", 0.1667, 0.1667, 0.2391], ["C", 0.3333, 0.5, 0.2391], ["C", 0.5, 0.8333, 0.2391], ["C", 0.5, 0.3333, 0.2391], ["C", 0.6667, 0.6667, 0.2391], ["C", 0.8333, 0.0, 0.2391], ["C", 0.6667, 0.1667, 0.2391], ["C", 0.8333, 0.5, 0.2391], ["C", 0.0, 0.8333, 0.2391], ["C", 0.0, 0.3333, 0.2391], ["H", 0.1667, 0.6667, 0.263], ["H", 0.3333, 0.0, 0.263], ["H", 0.1667, 0.1667, 0.263], ["H", 0.3333, 0.5, 0.263], ["H", 0.5, 0.8333, 0.263], ["H", 0.5, 0.3333, 0.263], ["H", 0.6667, 0.6667, 0.263], ["H", 0.8333, 0.0, 0.263], ["H", 0.6667, 0.1667, 0.263], ["H", 0.8333, 0.5, 0.263], ["H", 0.0, 0.8333, 0.263], ["H", 0.0, 0.3333, 0.263], ["O", 0.9424, 0.0412, 0.8538], ["O", 0.3091, 0.2031, 0.7449], ["Al", 0.8302, 0.4602, 0.6756], ["O", 0.0079, 0.683, 0.9128], ["Al", 0.8512, 0.6838, 0.9267], ["Al", 0.8429, 0.8513, 0.8715], ["O", 0.0002, 0.832, 0.865], ["O", 0.4351, 0.0163, 0.7566], ["O", 0.7517, 0.7847, 0.7075], ["O", 0.6982, 0.3472, 0.649], ["Al", 0.6739, 0.4833, 0.8741], ["Al", 0.3728, 0.9637, 0.7927], ["O", 0.4565, 0.4826, 0.7433], ["Al", 0.3444, 0.7079, 0.9266], ["Ge", 0.7937, 0.7107, 0.7861], ["O", 0.8576, 0.0799, 0.9078], ["Al", 0.8628, 0.5181, 0.8213], ["Ge", 0.5362, 0.6871, 0.8692], ["O", 0.7313, 0.548, 0.8055], ["Al", 0.7287, 0.2226, 0.9392], ["Ge", 0.8002, 0.3479, 0.7638], ["Ge", 0.5119, 0.84, 0.6713], ["Al", 0.1602, 0.8519, 0.8965], ["O", 0.0259, 0.3375, 0.8696], ["O", 0.5169, 0.4969, 0.964], ["Ge", 0.117, 0.8371, 0.8356], ["O", 0.2601, 0.4689, 0.8006], ["O", 0.8112, 0.6841, 0.649], ["O", 0.6258, 0.9984, 0.6968], ["Al", 0.3449, 0.3101, 0.8808], ["Al", 0.174, 0.6604, 0.6742], ["O", 0.0011, 0.0161, 0.962], ["O", 0.7184, 0.0089, 0.8043], ["Ge", 0.315, 0.9751, 0.9464], ["O", 0.5004, 0.6433, 0.6935], ["O", 0.1688, 0.8399, 0.9665], ["O", 0.3334, 0.6596, 0.6483], ["Al", 0.2321, 0.2974, 0.8105], ["O", 0.2122, 0.0158, 0.9185], ["O", 0.0276, 0.6737, 0.8152], ["O", 0.4009, 0.3032, 0.7974], ["Al", 0.6872, 0.0262, 0.8882], ["O", 0.9183, 0.0048, 0.7517], ["Al", 0.485, 0.3457, 0.7619], ["O", 0.8341, 0.665, 0.964], ["O", 0.1603, 0.8527, 0.7443], ["O", 0.1685, 0.2279, 0.9002], ["O", 0.9688, 0.499, 0.7514], ["O", 0.8188, 0.4614, 0.859], ["O", 0.9438, 0.1174, 0.6956], ["O", 0.2599, 0.2216, 0.8441], ["O", 0.479, 0.7296, 0.902], ["O", 0.8198, 0.2017, 0.7549], ["O", 0.0212, 0.0255, 0.6484], ["Al", 0.9735, 0.182, 0.76], ["Al", 0.1173, 0.1649, 0.6745], ["Al", 0.4178, 0.2132, 0.8298], ["O", 0.4814, 0.9764, 0.6477], ["Ge", 0.244, 0.0253, 0.7287], ["O", 0.3075, 0.8478, 0.9182], ["Al", 0.47, 0.9401, 0.7245], ["O", 0.8096, 0.3383, 0.8049], ["Al", 0.5793, 0.8445, 0.7843], ["O", 0.6866, 0.6521, 0.8656], ["O", 0.4954, 0.5116, 0.6496], ["O", 0.8803, 0.8542, 0.8108], ["O", 0.366, 0.4873, 0.8722], ["O", 0.866, 0.3345, 0.698], ["Al", 0.8996, 0.0239, 0.8155], ["O", 0.1106, 0.3367, 0.7403], ["O", 0.1903, 0.3085, 0.9613], ["Al", 0.229, 0.1963, 0.9372], ["O", 0.3791, 0.0428, 0.703], ["O", 0.8674, 0.6963, 0.7531], ["O", 0.7441, 0.1652, 0.8576], ["O", 0.8167, 0.1604, 0.9628], ["Al", 0.3236, 0.4835, 0.6716], ["O", 0.6553, 0.321, 0.9608], ["Al", 0.5755, 0.6903, 0.7329], ["O", 0.6435, 0.7246, 0.7727], ["Al", 0.9155, 0.9564, 0.715], ["O", 0.3217, 0.1394, 0.6485], ["O", 0.4126, 0.3065, 0.9172], ["O", 0.5148, 0.3296, 0.8609], ["Ge", 0.672, 0.6352, 0.6773], ["O", 0.2511, 0.8747, 0.8619], ["O", 0.2759, 0.3173, 0.693], ["Al", 0.0187, 0.5324, 0.9278], ["O", 0.8498, 0.8368, 0.9121], ["O", 0.6827, 0.8802, 0.8681], ["O", 0.691, 0.8552, 0.962], ["O", 0.8651, 0.3675, 0.9143], ["O", 0.1909, 0.5142, 0.6928], ["O", 0.6431, 0.8269, 0.6489], ["Al", 0.8573, 0.3332, 0.8762], ["O", 0.1801, 0.556, 0.9113], ["Al", 0.2785, 0.3482, 0.7304], ["Al", 0.0071, 0.6819, 0.7381], ["O", 0.2143, 0.6103, 0.8484], ["O", 0.8142, 0.1561, 0.6477], ["O", 0.1053, 0.0158, 0.7042], ["O", 0.6205, 0.1082, 0.9109], ["Ge", 0.3245, 0.6329, 0.8189], ["O", 0.0435, 0.1841, 0.7978], ["O", 0.1775, 0.3335, 0.6476], ["O", 0.5098, 0.1156, 0.8163], ["O", 0.3254, 0.1448, 0.965], ["Al", 0.8437, 0.9634, 0.9402], ["O", 0.3584, 0.8035, 0.6944], ["O", 0.7184, 0.5174, 0.6949], ["O", 0.2264, 0.9719, 0.8085], ["O", 0.3935, 0.8031, 0.7973], ["O", 0.7001, 0.5134, 0.9129], ["O", 0.6417, 0.3419, 0.7549], ["Al", 0.5649, 0.4051, 0.94], ["O", 0.0011, 0.503, 0.9645], ["O", 0.3404, 0.673, 0.9634], ["O", 0.0327, 0.6223, 0.7025], ["O", 0.5051, 0.6955, 0.8297], ["O", 0.4812, 0.0097, 0.9639], ["O", 0.002, 0.5316, 0.6499], ["Al", 0.2012, 0.4935, 0.877], ["Al", 0.0391, 0.4417, 0.7174], ["Al", 0.8035, 0.1512, 0.6856], ["O", 0.1913, 0.8278, 0.6509], ["Al", 0.0057, 0.1684, 0.8828], ["O", 0.5264, 0.8257, 0.7447], ["Al", 0.338, 0.9999, 0.6651], ["Al", 0.6914, 0.1523, 0.8202]]}, "definitions": "The barrier for holes is the channel's valence edge less the insulator's, and that for electrons is the insulator's conduction edge less the channel's. By our own rule, the glass's valence edge passes over one filled level for every 20 anions, which in oxides usually puts it 0.2 to 0.7 eV under the highest, and with nitrogen can put it further. Its conduction edge passes over up to as many empty levels that are spread over fewer than ten atoms.", "run_times": ["r²SCAN and HSE06 on the channel's crystal (8 atoms): 8 s on 16 vCPUs (Intel Xeon).", "melt, quench and vibrations of the glass with PET-MAD, 6 runs (117 atoms): 2,836 to 7,201 s each on 4 vCPUs (AMD EPYC).", "r²SCAN relaxation of the glass in the DFT code, 6 runs (117 atoms): 116 to 403 s each on 16 vCPUs (AMD EPYC, Intel Xeon).", "levels of the glass in the DFT code, once with HSE06 and twice with dielectric-dependent PBE0, 6 runs (117 atoms): 180 to 620 s each on 16 vCPUs (AMD EPYC, Intel Xeon).", "melt and quench of the insulator on the channel with PET-MAD, 10 runs (297 atoms): 915 to 1,976 s each on 16 vCPUs (AMD EPYC, Intel Xeon).", "r²SCAN relaxation of the stack in the DFT code, 10 runs (393 atoms): 153 to 537 s each on 16 vCPUs (AMD EPYC, Intel Xeon)."]}